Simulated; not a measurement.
{"formula": "Ta4S9Br8", "space_group": "I4mm", "property": "Bader charges", "method": {"name": "r²SCAN+rVV10, with Bader's analysis of the density", "program": "our DFT code", "known_error": "In our tests on over 100 crystals, our DFT code's and VASP's mean charges of an element differed by 0.01 e in the median, and by about 0.3 e at most, in perchlorates, where our DFT code's match a calculation with all the electrons."}, "notes": ["Sites are numbered by element in the order of the structure's list, and are given only where an element's atoms differ by 0.05 e or more.", "A Bader charge is not an oxidation state: in a salt it's usually smaller, and in an alloy it also counts how the atoms share the space.", "Our own script averages the atoms' charges, and gives any maximum of the density on a bond between two like atoms of a non-metal or metalloid to those atoms.", "The values leave out spin–orbit coupling."], "caution": "The crystal's structure or ground state is in some doubt; see the notes after the results.", "values": {"mean_charges_e": {"Ta": 2.08, "S": -0.5, "Br": -0.48}, "charges_of_unlike_sites_e": {"S1": -1.2, "S2": -0.41, "S3": -0.4}, "mean_basin_volumes_Å3": {"Ta": 11.9, "S": 24.7, "Br": 36.8}}, "structure": {"cell": {"a": 12.779, "c": 6.946}, "sites": [["Ta", "8d", 0.1828, 0, 0], ["S", "2a", 0, 0, 0.1113], ["S", "8c", 0.1348, 0.1348, 0.7552], ["S", "8c", 0.197, 0.197, 0.0042], ["Br", "8d", 0.2334, 0, 0.346], ["Br", "8d", 0.3604, 0, 0.8552]], "relaxed_in": "r²SCAN+rVV10", "starting_structure": "a measured one from the Crystallography Open Database"}, "ground_state": {"method": "r²SCAN+rVV10", "program": "our DFT code", "energy_above_hull_meV_per_atom": 3, "magnetic_order": "none"}, "notes_on_the_results": {"notes": ["The remaining notes are on the crystal's structure and ground state.", "In our tests on crystals of molecules, so narrow a gap in r²SCAN+rVV10 was typically 25 to 40% narrower than HSE06's."]}, "run_times": {"this_property": ["Our DFT code, r²SCAN+rVV10 single point with Bader charges (21 atoms, 81 k-points): 27 s on 16 vCPUs (AMD EPYC)."]}}